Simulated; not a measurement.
{"formula": "KPbVO4", "space_group": "Pnma", "property": "band gap", "method": {"name": "HSE06, without phonons or spin–orbit coupling, but for the values that name the coupling", "program": "dft"}, "notes": ["The change that spin–orbit coupling makes to the gap is from HSE06 made self-consistent with it.", "Coordinates of k are in the reciprocal axes of the conventional cell."], "values": {"band_gap_eV": 4.54, "gap_type": "indirect, but nearly direct", "valence_top_at": "zone-boundary point k = (0, 0.5, 0.5)", "conduction_bottom_at": "Γ", "least_direct_gap_eV": 4.56, "least_direct_gap_at": "zone-boundary point k = (0, 0.5, 0.5)", "band_gap_with_spin_orbit_eV": 4.32, "least_direct_gap_with_spin_orbit_eV": 4.34}, "structure": {"cell": {"a": 7.733, "b": 5.769, "c": 10.105}, "sites": [["K", "4c", 0.1839, 0.25, 0.0951], ["Pb", "4c", 0.0114, 0.25, 0.7178], ["V", "4c", 0.2502, 0.25, 0.4222], ["O", "4c", 0.0386, 0.25, 0.3859], ["O", "4c", 0.2764, 0.25, 0.5936], ["O", "8d", 0.1538, 0.5066, 0.8581]], "relaxed_in": "r²SCAN", "starting_structure": "a calculated one from the Materials Project"}, "ground_state": {"method": "r²SCAN", "program": "dft", "energy_above_hull_meV_per_atom": 0, "band_gap_eV": 3.6, "band_gap_with_spin_orbit_eV": 3.45, "magnetic_order": "none"}, "notes_on_the_results": {"on_the_method": {"known_error": "In our tests on 35 oxides of early transition metals to which it gave over 4 eV, HSE06's gap was always wider than the measured one, mostly an edge of absorption, by 1.0 eV on average."}}, "run_times": {"this_property": ["HSE06 single point with band energies, 2 runs (28 atoms): 24 s (12 k-points, bands at 3 k-points) and 39 s (18 k-points, bands at 6 k-points) on 16 vCPUs (AMD EPYC).", "HSE06+SOC single point with band energies (28 atoms, 12 k-points, bands at 3 k-points): 2.1 min on 32 vCPUs (AMD EPYC).", "Together these used 85 vCPU-minutes."]}}